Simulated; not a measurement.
{"formula": "B4C", "space_group": "P1", "property": "surface energy and work function", "of": {"face": "(0 0 1)", "terminations": ["B3C, with 2 B at 0.88 Å, 2 B at 1.46 Å, C at 1.67 Å, C at 2.82 Å and 2 B at 3.00 Å beneath it as cut", "2 B, with 2 B at 0.55 Å, C at 0.79 Å, C at 1.87 Å, 2 B at 2.12 Å, 2 B at 2.67 Å, B3C at 3.56 Å, 2 B at 4.45 Å, 2 B at 5.02 Å, C at 5.22 Å, C at 6.39 Å and B at 6.52 Å beneath it as cut"]}, "method": {"name": "r²SCAN on a slab", "program": "dft", "known_error": "In our r²SCAN tests on four faces of Fe and Ni, work functions were 0.25 to 1.0 eV too low, and Fe's mean surface energy matched measurement; other magnets' are untested."}, "notes": ["The slab was started in the crystal's magnetic order, and no other was tried at the face.", "The surface stress is rough: in our test on one face of a metal, it went from 0.8 to 1.9 N/m with the mesh and the thickness.", "The cut breaks 33.8 B–B (1.77 to 1.86 Å) and 8.4 B–C (1.73 to 1.74 Å) bonds per nm², for the two new faces together.", "The slab's two sides differ, so its energy and stress are their means, and any pair of numbers is in the order of the terminations.", "The slab is bare and stoichiometric. A learned potential (PET-OMat) chose its cut and starting positions, from which r²SCAN relaxed it, with its middle held. A reconstruction may have been missed, and no other thickness was tried."], "caution": "The crystal's structure or ground state is in some doubt; see the notes after the results.", "values": {"mean_surface_energy_J_per_m2": 3.13, "work_function_eV": [5.71, 4.71], "mean_tensile_surface_stress_averaged_over_directions_N_per_m": -0.1, "outer_atoms_move_out_from_slab_middle_A": [{"B": {"least": -0.17, "greatest": 0.03}, "C": -0.15}, {"B": -0.34}]}, "structure": {"cell": {"a": 5.1, "b": 5.1, "c": 22.317, "alpha": 92.89, "beta": 94.82, "gamma": 114.35}, "sites": [["B", "1a", 0, 0, 0], ["B", "1a", 0.0005, 0.0874, 0.2379], ["B", "1a", 0.0348, 0.7551, 0.4599], ["B", "1a", 0.0541, 0.7188, 0.9605], ["B", "1a", 0.0544, 0.8056, 0.199], ["B", "1a", 0.0598, 0.1357, 0.8661], ["B", "1a", 0.0964, 0.7565, 0.0408], ["B", "1a", 0.1036, 0.955, 0.395], ["B", "1a", 0.1089, 0.2864, 0.3962], ["B", "1a", 0.1613, 0.4477, 0.7581], ["B", "1a", 0.1807, 0.4823, 0.3317], ["B", "1a", 0.1851, 0.4127, 0.5968], ["B", "1a", 0.1959, 0.0699, 0.9327], ["B", "1a", 0.2039, 0.4829, 0.8387], ["B", "1a", 0.2373, 0.1294, 0.5574], ["B", "1a", 0.245, 0.5517, 0.4635], ["B", "1a", 0.2611, 0.1342, 0.0639], ["B", "1a", 0.2824, 0.167, 0.6377], ["B", "1a", 0.3317, 0.3316, 0.0002], ["B", "1a", 0.338, 0.6643, 0.001], ["B", "1a", 0.3449, 0.8595, 0.3548], ["B", "1a", 0.3786, 0.4806, 0.5298], ["B", "1a", 0.386, 0.8115, 0.1971], ["B", "1a", 0.3867, 0.9006, 0.4353], ["B", "1a", 0.4032, 0.8627, 0.936], ["B", "1a", 0.442, 0.5303, 0.1576], ["B", "1a", 0.4415, 0.6189, 0.3961], ["B", "1a", 0.447, 0.5465, 0.6611], ["B", "1a", 0.4817, 0.5686, 0.2379], ["B", "1a", 0.5216, 0.0619, 0.5974], ["B", "1a", 0.5728, 0.2383, 0.9605], ["B", "1a", 0.5738, 0.2105, 0.7984], ["B", "1a", 0.5844, 0.8762, 0.1293], ["B", "1a", 0.5871, 0.2732, 0.5329], ["B", "1a", 0.6158, 0.2757, 0.0408], ["B", "1a", 0.6388, 0.9312, 0.7583], ["B", "1a", 0.6472, 0.9451, 0.2611], ["B", "1a", 0.6569, 0.338, 0.6639], ["B", "1a", 0.668, 0.9943, 0.0008], ["B", "1a", 0.6814, 0.9661, 0.8386], ["B", "1a", 0.7169, 0.1423, 0.1971], ["B", "1a", 0.7247, 0.4759, 0.199], ["B", "1a", 0.7534, 0.6514, 0.5573], ["B", "1a", 0.7712, 0.6224, 0.3948], ["B", "1a", 0.7837, 0.2793, 0.7319], ["B", "1a", 0.7958, 0.6702, 0.1348], ["B", "1a", 0.799, 0.6897, 0.6379], ["B", "1a", 0.8268, 0.3413, 0.3548], ["B", "1a", 0.8489, 0.3413, 0.8629], ["B", "1a", 0.8526, 0.4065, 0.5975], ["B", "1a", 0.866, 0.3806, 0.4353], ["B", "1a", 0.9185, 0.5416, 0.7983], ["B", "1a", 0.9258, 0.8751, 0.7991], ["B", "1a", 0.9585, 0.0468, 0.1576], ["B", "1a", 0.9705, 0.6877, 0.3269], ["B", "1a", 0.9949, 0.0723, 0.7348], ["C", "1a", 0.0495, 0.9587, 0.6735], ["C", "1a", 0.2003, 0.2547, 0.1238], ["C", "1a", 0.2448, 0.3596, 0.2732], ["C", "1a", 0.2453, 0.2063, 0.7988], ["C", "1a", 0.3949, 0.6623, 0.7224], ["C", "1a", 0.4503, 0.753, 0.8739], ["C", "1a", 0.4617, 0.9337, 0.0642], ["C", "1a", 0.5172, 0.733, 0.597], ["C", "1a", 0.5876, 0.065, 0.3213], ["C", "1a", 0.6292, 0.172, 0.4696], ["C", "1a", 0.8102, 0.4474, 0.926], ["C", "1a", 0.8474, 0.746, 0.2621], ["C", "1a", 0.8637, 0.5442, 0.0766], ["C", "1a", 0.9903, 0.8614, 0.5222]], "relaxed_in": "r²SCAN", "starting_structure": "a calculated one from the Alexandria database", "slab": {"atoms": 70, "thickness_A": 22.1, "surface_cell": {"a": 5.1, "b": 5.1, "gamma": 65.7}}}, "ground_state": {"method": "r²SCAN", "program": "dft", "energy_above_hull_meV_per_atom": 103, "magnetic_order": "ferromagnetic", "kind_of_order_is_decided_in_this_method": false}, "notes_on_the_results": {"notes": ["Another cut of this face gives 3.15 J/m², as the mean of its two sides.", "The remaining notes are on the crystal's structure and ground state.", "The crystal lies 103 meV per atom above another structure of this formula, one from the Materials Project in space group Cm.", "The magnetic order is undecided, since a rougher run with opposed spins, which are slight within the atomic spheres, ended near or below parallel spins and wasn't followed up. DFT often gives a metal weak moments that the real one lacks, so this one's may not be real."]}, "run_times": {"this_property": ["The learned potential PET-OMat, first guess at the structure, which DFT may not use (70 atoms): 52 s on 4 vCPUs (AMD EPYC).", "The learned potential PET-OMat, screening and relaxations of candidate slabs (at most 96 atoms, 1 face): 2.3 min on 16 vCPUs (Intel Xeon).", "r²SCAN relaxation in a fixed cell, 2 runs (70 atoms, 64 k-points, spin-polarised, cell with vacuum): 3.1 min (9 steps) and 3.5 min (8 steps) on 16 vCPUs (AMD EPYC).", "r²SCAN single point, 3 runs (70 atoms, spin-polarised): from 3.3 min (121 k-points, cell with vacuum) to 5.5 min (363 k-points) on 16 vCPUs (AMD EPYC), summing to 13 min.", "Together these used 5.8 vCPU-hours.", "These runs were for 2 cuts of its faces together."]}}